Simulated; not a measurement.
{"formula": "InGa3O6", "space_group": "Cm", "property": "Bader charges", "method": {"name": "r²SCAN, with Bader's analysis of the density", "program": "our DFT code", "known_error": "In our tests on over 100 crystals, our DFT code's and VASP's mean charges of an element differed by 0.01 e in the median, and by about 0.3 e at most, in perchlorates, where our DFT code's match a calculation with all the electrons."}, "notes": ["Sites are numbered by element in the order of the structure's list, and are given only where an element's atoms differ by 0.05 e or more.", "A Bader charge is not an oxidation state: in a salt it's usually smaller, and in an alloy it also counts how the atoms share the space.", "Our own script averages the atoms' charges, and gives any maximum of the density on a bond between two like atoms of a non-metal or metalloid to those atoms.", "The remaining notes are on the crystal's structure and ground state.", "The gap of an oxide of Zn, Cd, In or tetravalent Sn in r²SCAN is often half the real one."], "caution": "The crystal's structure or ground state is in some doubt; see the notes after the results.", "structure": {"cell": {"a": 11.506, "b": 3.174, "c": 6.763, "beta": 109.02}, "sites": [["In", "2a", 0, 0, 0], ["Ga", "2a", 0.2506, 0, 0.656], ["Ga", "2a", 0.4943, 0, 0.5226], ["Ga", "2a", 0.7876, 0, 0.2452], ["O", "2a", 0.3602, 0, 0.9164], ["O", "2a", 0.3065, 0, 0.4133], ["O", "2a", 0.6669, 0, 0.5822], ["O", "2a", 0.6329, 0, 0.074], ["O", "2a", 0.9572, 0, 0.291], ["O", "2a", 0.9924, 0, 0.6826]], "relaxed_in": "r²SCAN", "starting_structure": "a calculated one from the Alexandria database"}, "values": {"mean_charges_e": {"In": 2.0, "Ga": 1.96, "O": -1.31}, "charges_of_unlike_sites_e": {"Ga1": 1.95, "Ga2": 2.0, "Ga3": 1.93}, "mean_basin_volumes_Å3": {"In": 11.5, "Ga": 8.3, "O": 13.4}}, "ground_state": {"method": "r²SCAN", "program": "our DFT code", "energy_above_hull_meV_per_atom": 96, "magnetic_order": "none"}, "notes_on_the_results": {"notes": ["The remaining notes are on the crystal's structure and ground state.", "The crystal's relaxation moved far from the starting structure."]}, "run_times": {"this_property": ["Our DFT code, r²SCAN single point with Bader charges (10 atoms, 392 k-points): 21 s on 4 vCPUs (AMD EPYC)."]}}